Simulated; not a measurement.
{"formula": "C13H13ClO5", "space_group": "C2", "property": "Bader charges", "method": {"name": "r²SCAN+rVV10, with Bader's analysis of the density", "program": "our DFT code", "known_error": "In our tests on over 100 crystals, our DFT code's and VASP's mean charges of an element differed by 0.01 e in the median, and by about 0.3 e at most, in perchlorates, where our DFT code's match a calculation with all the electrons."}, "notes": ["Sites are numbered by element in the order of the structure's list, and are given only where an element's atoms differ by 0.05 e or more.", "A Bader charge is not an oxidation state: in a salt it's usually smaller, and in an alloy it also counts how the atoms share the space.", "Our own script averages the atoms' charges, and gives any maximum of the density on a bond between two like atoms of a non-metal or metalloid to those atoms.", "The remaining notes are on the crystal's structure and ground state.", "In a crystal of molecules, the gap in r²SCAN+rVV10 was typically 35 to 45% narrower than by G₀W₀ in our tests."], "values": {"mean_charges_e": {"C": 0.33, "H": 0.15, "O": -1.19, "Cl": -0.33}, "charges_of_unlike_sites_e": {"C1": 0.61, "C2": 0.01, "C3": 0.06, "C4": 0.03, "C5": 0.01, "C6": 0.0, "C7": 0.41, "C8": 1.46, "C9": 0.56, "C10": 0.04, "C11": 0.11, "C12": 0.44, "C13": 0.56, "H1": 0.09, "H2": 0.63, "H3": 0.09, "H4": 0.06, "H5": 0.08, "H6": 0.08, "H7": 0.05, "H8": 0.05, "H9": 0.03, "H10": 0.09, "H11": 0.62, "H12": 0.07, "H13": 0.05, "O1": -1.2, "O2": -1.18, "O3": -1.25, "O4": -1.15, "O5": -1.16}, "mean_basin_volumes_Å3": {"C": 8.4, "H": 5.8, "O": 15.8, "Cl": 30.0}}, "structure": {"cell": {"a": 21.778, "b": 9.103, "c": 6.434, "beta": 107.07}, "sites": [["C", "4c", -0.0005, 0, 0.2462], ["C", "4c", 0.0114, 0.268, 0.7602], ["C", "4c", 0.02, 0.4079, 0.2791], ["C", "4c", 0.0282, 0.1412, 0.2756], ["C", "4c", 0.0669, 0.9857, 0.8129], ["C", "4c", 0.0776, 0.2528, 0.8236], ["C", "4c", 0.0842, 0.4158, 0.3568], ["C", "4c", 0.0961, 0.1558, 0.3419], ["C", "4c", 0.1049, 0.1123, 0.8469], ["C", "4c", 0.1233, 0.5496, 0.4303], ["C", "4c", 0.1749, 0.5758, 0.3187], ["C", "4c", 0.2005, 0.9699, 0.9331], ["C", "4c", 0.2182, 0.7051, 0.4176], ["H", "4c", 0.0079, 0.5083, 0.7453], ["H", "4c", 0.0805, 0.912, 0.3119], ["H", "4c", 0.0872, 0.8766, 0.8338], ["H", "4c", 0.0915, 0.6446, 0.4093], ["H", "4c", 0.1088, 0.3479, 0.8535], ["H", "4c", 0.149, 0.5389, 0.6041], ["H", "4c", 0.1866, 0.9061, 0.0556], ["H", "4c", 0.1887, 0.9085, 0.7805], ["H", "4c", 0.189, 0.8049, 0.3994], ["H", "4c", 0.2031, 0.4763, 0.32], ["H", "4c", 0.2119, 0.1321, 0.343], ["H", "4c", 0.2516, 0.9936, 0.9896], ["H", "4c", 0.2541, 0.721, 0.3305], ["O", "4c", 0.0355, 0.8783, 0.2766], ["O", "4c", 0.1219, 0.2923, 0.3853], ["O", "4c", 0.1354, 0.0534, 0.3667], ["O", "4c", 0.1693, 0.1098, 0.9034], ["O", "4c", 0.2471, 0.6809, 0.6415], ["Cl", "4c", 0.137, 0.6168, 0.0328]], "relaxed_in": "r²SCAN+rVV10", "starting_structure": "a measured one from the Crystallography Open Database"}, "ground_state": {"method": "r²SCAN+rVV10", "program": "our DFT code", "energy_above_hull_meV_per_atom": 221, "magnetic_order": "none"}, "notes_on_the_results": {"notes": ["The basins leave out 4% of the cell, where the density is under 0.001 electrons per bohr³."]}, "run_times": {"this_property": ["Our DFT code, r²SCAN+rVV10 single point with Bader charges (64 atoms, 64 k-points): 44 s on 16 vCPUs (AMD EPYC)."]}}